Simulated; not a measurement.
{"material": "rutile TiO₂ with 1 In for Ti and 1 interstitial Li in 16 formula units, in the lowest arrangement found, stress-free", "wanted": "its energy against competing phases", "series": ["rutile TiO₂ with 1 M for Ti and 1 interstitial Li in 16 formula units, in the lowest arrangement found, stress-free: M changes", "rutile TiO₂ with n times 1 In for Ti and 1 interstitial Li, in the lowest arrangement found, stress-free: the share changes", "rutile TiO₂ with 1 In for Ti in 16 formula units, made neutral, in the lowest arrangement found, stress-free: what makes it neutral changes"], "method": "Plane-wave PAW DFT in VASP 6.6.1 (a patched build, r10), at 0 K and without spin, in a neutral periodic cell, Ti₁₅InLiO₃₂. It has a cutoff of 600 eV, mostly the GW potentials, a correction for Pulay stress, and 8 k-points, moved a quarter of a step off Γ. The learned potential PET-MAD relaxed all 5 distinct arrangements of the added and missing atoms. It then searched for distortions from 184 shaken starts, and PBEsol relaxed its lowest 3 minima and went on from the lowest. The arrangements had two searches, of which the second and longer favoured symmetric ones, and replaced the first only if PBEsol put it 3 meV per formula unit lower. Each functional relaxed the atoms and the lattice itself, and went on downhill wherever a vibration at Γ was unstable, alone or with a strain, whose stiffness was taken from the learned potential. So only distortions with this cell's period were tried. Each other phase has its own search and relaxations, in a cell and on a k-mesh of its own. HSE06's energies are for the r²SCAN+rVV10 structures, as PBEsol's on a fine k-mesh plus the hybrid's change from it on a coarse one.", "definitions": "A formula unit is that of the undoped host, TiO₂, with its share of any added or missing atoms. Energies have no zero-point or thermal part, and no surfaces. A cell's framework is the bonds of the cations on Ti's sites, up to 1.3 times each one's mean length. The cell counts as its phase while it keeps most of the ideal framework's bonds, gains few others, and keeps roughly its shape, so it may be tilted, distorted, or rebuilt around a dopant. Coordinations are Hoppe's effective ones.", "known_errors": ["Against measurements, where the first method is judged by marks that were set beforehand.", "The enthalpy from undoped rutile to anatase, brookite and α-PbO₂-type TiO₂, in r²SCAN+rVV10, PBEsol, the LDA and HSE06: 3 changes are off by 169%, 287%, 240% and 305% of their mean size (mark 50%); the sign is right in 0, 0, 0 and 0 of 3 (mark 100%). That misses.", "Every method here puts undoped anatase, brookite and α-PbO₂-type TiO₂ below rutile, though all three are measured to lie above it.", "In four cases, finer k-meshes moved these energies by up to 1.5 meV per formula unit (6% of that difference), and HSE06's by up to 4 meV (1% of that one).", "A doped cell is one arrangement, and not an average over them. So the arrangement, and the cell's shape, can decide the sign of a change, and of a trend with the share.", "The learned potential slightly favours polar forms. Of the first 135 cells that were searched again from another seed, two ended lower, by 1 and 4 meV per formula unit. "], "the anatase phase's energy over the rutile one's, in meV per formula unit": {"r²SCAN+rVV10": -2.9, "PBEsol": -57.3, "LDA": -31.2, "HSE06": -89.4, "methods_agree_on_the_sign": "yes"}, "changes": {"from": "rutile TiO₂, stress-free", "the anatase phase's energy over the rutile one's, in meV per formula unit": {"r²SCAN+rVV10": 1.4, "PBEsol": 5.5, "LDA": 3.4, "HSE06": 1.9, "methods_agree_on_the_sign": "too close to tell"}}, "each_phase_in_r²SCAN+rVV10": {"rutile": {"space_group": "P1", "a_b_c_A": [4.6, 4.666, 2.965], "volume_per_formula_unit_A3": 31.82, "mean_bond_A_and_coordination": {"Ti": [1.95, 5.7], "In": [2.116, 6.0], "Li": [1.938, 5.0]}, "framework's_bonds": {"ideal": 96, "lost": 0, "new": 0}, "largest_shift_from_an_ideal_site_A": 0.27, "HSE06_gap_eV": 3.54}, "anatase": {"space_group": "Pm", "a_b_c_A": [3.8, 3.815, 9.573], "volume_per_formula_unit_A3": 34.7, "mean_bond_A_and_coordination": {"In": [2.101, 5.8], "Ti": [1.948, 5.9], "Li": [1.932, 4.5]}, "framework's_bonds": {"ideal": 96, "lost": 0, "new": 0}, "largest_shift_from_an_ideal_site_A": 0.3, "HSE06_gap_eV": 3.59}}, "run_times": ["a search with the learned potential PET-MAD, 2 runs (49 atoms): 411 to 543 s each on 16 vCPUs (AMD EPYC).", "a search with the learned potential PET-MAD, 2 runs (49 atoms): 435 to 479 s each on 32 vCPUs (AMD EPYC).", "PBEsol relaxation in VASP, 12 runs (49 atoms): 272 to 1,386 s each on 32 vCPUs (AMD EPYC, Intel Xeon).", "PBEsol forces on displaced atoms in VASP, 36 runs (49 atoms): 1,557 to 4,375 s each on 32 vCPUs (AMD EPYC, Intel Xeon).", "r²SCAN+rVV10 relaxation in VASP, 4 runs (49 atoms): 1,532 to 1,755 s each on 32 vCPUs (AMD EPYC).", "PBEsol permittivity and Born charges by perturbation theory in VASP, 3 runs (49 atoms): 2,512 to 5,585 s each on 32 vCPUs (AMD EPYC, Intel Xeon).", "r²SCAN+rVV10 forces on displaced atoms in VASP, 17 runs (49 atoms): 1,071 to 3,158 s each on 32 vCPUs (AMD EPYC, Intel Xeon).", "r²SCAN+rVV10 relaxation under constant forces in VASP, 4 runs (49 atoms): 1,394 to 2,620 s each on 32 vCPUs (AMD EPYC, Intel Xeon).", "r²SCAN+rVV10 levels on a fine mesh in VASP (49 atoms): 1,805 s on 32 vCPUs (AMD EPYC).", "PBEsol relaxation under constant forces in VASP, 2 runs (49 atoms): 954 to 1,151 s each on 32 vCPUs (AMD EPYC, Intel Xeon).", "PBEsol levels on a fine mesh in VASP, 3 runs (49 atoms): 882 to 1,020 s each on 32 vCPUs (AMD EPYC, Intel Xeon).", "LDA relaxation in VASP, 2 runs (49 atoms): 953 to 1,220 s each on 32 vCPUs (AMD EPYC).", "LDA forces on displaced atoms in VASP, 10 runs (49 atoms): 279 to 2,551 s each on 32 vCPUs (AMD EPYC, Intel Xeon).", "LDA permittivity and Born charges by perturbation theory in VASP (49 atoms): 4,803 s on 32 vCPUs (Intel Xeon).", "LDA relaxation under constant forces in VASP, 2 runs (49 atoms): 940 to 1,000 s each on 32 vCPUs (AMD EPYC).", "LDA levels on a fine mesh in VASP (49 atoms): 679 s on 32 vCPUs (AMD EPYC).", "HSE06 single point in VASP, 2 runs (49 atoms): 1,729 to 2,435 s each on 32 vCPUs (AMD EPYC, Intel Xeon).", "dielectric-dependent hybrid single point in VASP (49 atoms): 1,638 s on 32 vCPUs (Intel Xeon)."]}